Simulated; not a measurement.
{"formula": "Sc6GaAl", "space_group": "P4/mmm", "property": "relaxed structure and formation energy", "method": {"name": "r²SCAN", "program": "dft", "known_error": "On alloys and other crystals with few anions or none in our tests, it missed measured formation enthalpies by 0.05 eV per atom and volumes by 1.5% on average. Its competing phases and elements may have used any of our builds. Put on one zero, their energies agreed within 0.13 meV per atom in nine of ten, but about one magnetic run in fifty ended in another state."}, "notes": ["A learned potential took the relaxation's first steps, and DFT finished it. No distortion of lower symmetry was looked for, except any that an order of spins or orbitals brings, so the crystal may be unstable against one.", "The hull is built from a list of measured and predicted phases of these elements, in the same method. Most of those were relaxed by a learned potential and then loosely by DFT, which in a few left the potential's cell as it was.", "In our tests the cohesive energies of 22 transition metals missed by 0.4 eV per atom on average, and a compound carries its elements' errors in proportion.", "The states at the Fermi level are averaged over about 0.1 eV.", "A label such as Sc1 counts that element's sites, in the structure's order.", "The formation energy is relative to hcp Sc (ferromagnetic in r²SCAN, unlike the real metal; the moments lower that metal by about 40 meV per Sc atom), α-Ga and fcc Al.", "Our list of phases has no other structure of this formula, so none was compared.", "r²SCAN can give a metal moments that are too large, or that the real one lacks, and can choose the wrong order."], "values": {"formation_energy_eV_per_atom": -0.306, "energy_above_hull_meV_per_atom": 45, "cohesive_energy_eV_per_atom": 4.13, "band_gap_eV": 0.0, "states_at_fermi_level_per_eV_per_atom": 0.71, "unenhanced_sommerfeld_coefficient_mJ_per_K2_per_mol_of_atoms": 1.68, "density_g_per_cm3": 3.53, "volume_Å3_per_atom": 21.52, "magnetic_order": "ferromagnetic", "kind_of_order_is_decided_in_this_method": true, "net_moment_μB_per_formula_unit": 3.62, "dimensions_of_bonding": 3, "is_polar": false, "nearest_neighbours_Å": {"Sc–Ga": 3.11, "Sc–Sc": 3.11, "Sc–Al": 3.12}, "neighbours": {"Sc1": "8 Sc at 3.11 Å and 4 Ga at 3.12 Å [cuboctahedron]", "Sc2": "4 Al at 3.12 Å and 8 Sc at 3.14 Å [cuboctahedron]", "Sc3": "8 Sc (2 at 3.11, 4 at 3.12 and 2 at 3.14 Å), 2 Ga at 3.11 Å and 2 Al at 3.14 Å [cuboctahedron]", "Ga": "12 Sc (8 at 3.11 and 4 at 3.12 Å) [cuboctahedron]", "Al": "12 Sc (4 at 3.12 and 8 at 3.14 Å) [cuboctahedron]"}, "lowest_mixture_of_other_formulas": [{"formula": "Sc3Al", "space_group": "P6_3/mmc", "share_of_atoms": 0.5, "formation_energy_eV_per_atom": -0.295, "structure_is_from": "the Materials Project"}, {"formula": "Sc2Ga", "space_group": "P6_3/mmc", "share_of_atoms": 0.375, "formation_energy_eV_per_atom": -0.543, "structure_is_by_analogy": true}, {"formula": "Sc", "share_of_atoms": 0.125}], "energy_above_that_mixture_meV_per_atom": 45}, "structure": {"cell": {"a": 4.415, "c": 8.833}, "sites": [["Sc", "1a", 0, 0, 0], ["Sc", "1b", 0, 0, 0.5], ["Sc", "4i", 0, 0.5, 0.2476], ["Ga", "1c", 0.5, 0.5, 0], ["Al", "1d", 0.5, 0.5, 0.5]], "relaxed_in": "r²SCAN", "before_relaxation": {"source": "a calculated one from the Alexandria database", "space_group": "P4/mmm", "cell": {"a": 4.404, "c": 8.816}, "sites": [["Sc", "1a", 0, 0, 0], ["Sc", "1b", 0, 0, 0.5], ["Sc", "4i", 0, 0.5, 0.2483], ["Ga", "1c", 0.5, 0.5, 0], ["Al", "1d", 0.5, 0.5, 0.5]]}}, "run_times": {"relaxation_and_ground_state": ["The learned potential PET-MAD, first guess at the structure, which DFT may not use (8 atoms): 12 s on 4 vCPUs (AMD EPYC).", "r²SCAN single point, 13 runs (8 atoms): from 9 s (294 k-points, light settings) to 31 s (294 k-points, spin-polarised, light settings) on 4 vCPUs (AMD EPYC), summing to 4.3 min.", "r²SCAN single point, 7 runs (16 atoms, spin-polarised, light settings): from 15 s (150 k-points) to 35 s (147 k-points) on 16 vCPUs (AMD EPYC), summing to 2.8 min.", "r²SCAN relaxation, 7 runs (spin-polarised): from 11 s (8 atoms, 216 k-points, 4 steps) to 43 s (16 atoms, 108 k-points, 5 steps) on 16 vCPUs (AMD EPYC), summing to 3.1 min.", "r²SCAN single point with band energies (8 atoms, 512 k-points, bands at 144 k-points, spin-polarised): 16 s on 16 vCPUs (AMD EPYC).", "Together these used 2.0 vCPU-hours."]}}